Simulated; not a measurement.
{"step": "Mo((CH3)3CN)2(N(CH3)2)2* + O* → Mo((CH3)3CN)2(CH3NCH2)(N(CH3)2)* + OH*", "covered_by": "O*, 8 in the cell, or 4.6 a nm²", "face": "Mo(110)", "about": "Part of a network of reactions for the thermal atomic layer deposition of Mo on itself. The slab was cut from the crystal at rev-vdW-DF2's lattice (a = 3.149 Å), and is 6.7 Å thick, with its lowest 50% of atoms held. In rev-vdW-DF2's tests of this slab with Cl, CO and an adatom, a finer k-mesh than the energies' moved an energy of adsorption by up to 0.03 eV (1.5%), a wider cell (where the site was the same) by 0.02 eV (0.8%), and more held layers by 0.02 eV (0.9%), where the percentages are of those energies' mean size. ", "method": "Plane-wave PAW DFT in our DFT code. rev-vdW-DF2 made the structures and vibrations, from starts that learned potentials proposed, and r²SCAN+rVV10, optB88-vdW and RPBE are single points on those structures. optB88-vdW is close kin to rev-vdW-DF2, so their agreement shows little. RPBE has no dispersion, so it binds large fragments too weakly, to the slab and to each other. A star marks what is adsorbed. Energies are electronic, with no zero-point energy unless they say so. PET-MAD ran with D3 dispersion. The slab is Mo100, with its lowest 50 atoms held, in a cell of 1.75 nm² by 25 Å, with a dipole correction. Its k-mesh is 2×2 shifted for structures and 3×3 for energies, which are extrapolated from a Gaussian smearing of 0.2 eV. Each energy had a search for lower electronic states. rev-vdW-DF2's also tested for a magnet, and the other methods have spin only where it found one. In a bond or a structure the slab's atoms are marked (s) and the layer's (l), and z is from the slab's highest atom under the layer alone. Atoms count as bonded within 1.22 times the sum of their covalent radii plus 0.1 Å, and hollows of different stacking aren't told apart. Wavenumbers are with the slab held still, so by the reduced mass the stretch of a bond to one of its atoms is too low, by up to about half where that atom is much the lighter. The layer is held still too, so the stretch of a heavy atom's bond to one of its light atoms can be several times too low. The layer's copies are spectators, and whatever the equation names is added to them. Every structure has that same count, which stay whole on the slab but are arranged anew, and its energy is taken against the layer alone, as its own search arranged it, which needn't be the lowest way. What is added can squeeze the spectators into the rest of a small cell, which can cost more than on a wide face at this coverage. Only a metal atom that is added, bare or in a complex, may bond to spectators, and not if one of its ligands is their like. Any other bond to one counts as another species, and so as another step. Whether such a layer would form, or last at a process's temperature, isn't tested here. Each reactant and product is at its lowest found, in a cell of its own with the whole layer. But Mo((CH3)3CN)2(N(CH3)2)2* was sought by landing the free molecule, so a lower form may lie behind a barrier. A path may pass through such a form, and the values still count from the given one.", "the_layer_alone_in_rev-vdW-DF2": {"copies_by_their_bonds": {"O to 3 Mo": 8}}, "search": "The learned potential PET-MAD began 18 scans and 40 guesses with the bonds half made, tried tops in 64 further arrangements of the spectators, and refined the lowest. A further search put DFT's top on the clean face among the spectators. DFT tried only the lowest few paths, and a lower one may exist. Moves between sites, of the spectators too, are taken to be faster than the step.", "known_errors": ["Against 15 barriers of small molecules on Ru, Rh, Ir and NiAl, derived from measurements (three are those of functionals that match molecular beams, one of them RPBE), the mean absolute error was 0.41 eV (46% of the mean size) in rev-vdW-DF2, 0.50 (55%) in r²SCAN+rVV10, 0.35 (39%) in optB88-vdW and 0.16 (18%) in RPBE. On average rev-vdW-DF2 put the 7 from the gas 0.56 eV (77%) too low, the 5 splittings on the surface 0.29 eV (31%) too low and the 3 recombinations 0.28 eV (22%) too high. In rev-vdW-DF2, 29 differences between them of over 0.2 eV (0.87 on average) were 58% off, and 86% had the right sign. So rev-vdW-DF2 missed our pass mark (0.2 eV and 25%, with differences under 50% off and 85% right in sign). RPBE met it. Trends between faces are barely tested. No measured case had a halogen, a precursor or a large ligand, or was on Mo or a silicide.", "In all 26 whole reactions that were checked against tabulated enthalpies (of metal halides, carbonyls and RuO₄), all four methods put the way from the gaseous precursor to the film too far uphill, by a mean 1.6 to 1.9 eV a molecule (47% to 57% of the mean size). Their spread doesn't show this error, and how it's shared among the steps is unknown.", "That check is of clean faces. Among spectators only two values were checked, water's binding among O on Ru and CO's barrier to burning among O on Rh (with 0.44 of a layer, against the measured 0.5), and the mean absolute error was 0.18 eV (20% of the mean size) in rev-vdW-DF2, 0.33 (37%) in r²SCAN+rVV10, 0.18 (21%) in optB88-vdW and 0.27 (30%) in RPBE. These are too few for a pass.", "A lower arrangement may exist. A fragment that is no step's reactant has seldom had such a start.", "Of 161 random states and tops on covered faces, a search twice as long from another seed found one lower by over 0.1 eV for 29 (18%), by 1.12 eV at most, and only a higher one for 25. It found one for 1 of the 2 that had none.", "In 14 random cases with no spin in the narrower cells, VASP's r²SCAN+rVV10 gave the saddles' heights over their two ends within 0.008 eV of this program's on average (1.0% of their mean size), and 0.04 eV at worst."], "outcome": "The top is a saddle that was converged on DFT's forces, with a negative curvature along its mode. DFT relaxations from its two sides gave the structures before and after it. Those could stop at 0.05 eV/Å, so either may be a shelf and no true minimum.", "top_above_the_reactants_eV": {"covered": {"rev-vdW-DF2": 1.59, "r²SCAN+rVV10": 1.64, "optB88-vdW": 1.7, "RPBE": 1.71, "range": "0.12 eV, 7% of their mean size (0.11 eV without RPBE)"}, "clean": {"rev-vdW-DF2": 1.44, "r²SCAN+rVV10": 1.48, "optB88-vdW": 1.53, "RPBE": 1.54}}, "rise_of_the_top_from_the_clean_face_eV": {"rev-vdW-DF2": 0.91, "r²SCAN+rVV10": 0.86, "optB88-vdW": 0.86, "RPBE": 1.2, "range": "0.34 eV, 36% of their mean size (0.05 eV without RPBE)", "signs": "agree"}, "rates": {"about": "By transition-state theory, at kT/h over the highest in free energy of the top and the two sides, with no tunnelling, diffusion or count of equivalent paths. Where two fragments meet, a constant is per site, and is to be multiplied by both coverages. The adsorbate's atoms vibrate harmonically on a rigid slab, with imaginary modes and those under 50 cm⁻¹ raised to that, which understates the entropy of what is loosely bound. They leave out the layer's own vibrations and the entropy of its arrangements. The products apart have no energy here, so no rise to them is counted.", "°C": [200, 300, 400], "forward": {"rev-vdW-DF2_zero_point_change_to_the_top_eV": -0.16, "rev-vdW-DF2_prefactor_over_the_top_at_300_°C_per_s": "1.6e+12", "log10_rate_constant_per_s": {"rev-vdW-DF2": [-3.1, -0.4, 1.5], "r²SCAN+rVV10": [-3.6, -0.8, 1.1], "optB88-vdW": [-4.3, -1.4, 0.7], "RPBE": [-4.4, -1.5, 0.6], "range": [1.3, 1.1, 0.9], "range_without_RPBE": [1.2, 1.0, 0.8]}}}, "in_rev-vdW-DF2": {"apart": {"Mo((CH3)3CN)2(N(CH3)2)2*": "Mo to 4 Mo; N to 1 Mo (×4)", "O*": "O to 3 Mo"}, "along_the_path": {"before": {"eV_against_the_top_on_the_structures_mesh": -1.39, "parting_C35–H38_Å": 1.09, "forming_H38–O48_Å": 2.25, "bonded": "Mo to 4 Mo; N to 1 Mo (×4); O to 3 Mo"}, "top": {"eV_against_the_top_on_the_structures_mesh": 0.0, "parting_C35–H38_Å": 1.51, "forming_H38–O48_Å": 1.21, "bonded": "Mo to 4 Mo; N to 1 Mo (×4); C to 1 Mo; H to 1 Mo; O to 3 Mo"}, "after": {"eV_against_the_top_on_the_structures_mesh": -0.89, "parting_C35–H38_Å": 3.0, "forming_H38–O48_Å": 0.98, "bonded": "Mo to 4 Mo; N to 1 Mo (×4); C to 3 Mo; H to 1 Mo; O to 3 Mo"}}, "at_the_top": {"bonds_to_the_slab_Å": {"Mo1–Mo(s)": [2.64, 2.68, 2.79, 2.85], "N15–Mo(s)": [1.95], "N29–Mo(s)": [1.99], "N34–Mo(s)": [2.2], "C35–Mo(s)": [2.39], "H38–Mo(s)": [1.94], "N43–Mo(s)": [2.22], "O48–Mo(s)": [2.12, 2.12, 2.16]}, "own_bonds_Å": {"C2–C6": 1.54, "C6–C7": 1.54, "C6–C11": 1.55, "Mo1–N15": 2.15, "C6–N15": 1.5, "C16–C20": 1.54, "C20–C21": 1.54, "C20–C25": 1.54, "Mo1–N29": 2.02, "C20–N29": 1.49, "Mo1–N34": 2.21, "C30–N34": 1.47, "N34–C35": 1.47, "Mo1–N43": 2.2, "C39–N43": 1.46, "N43–C44": 1.47, "H38–O48": 1.21}, "bader_charge_e": -2.34, "bader_charges_e": {"Mo1": 1.18, "C2": 0.01, "C6": 0.33, "C7": 0.01, "C11": 0.02, "N15": -1.11, "C16": 0.02, "C20": 0.34, "C21": 0.02, "C25": 0.01, "N29": -1.11, "C30": 0.28, "N34": -1.09, "C35": -0.04, "C39": 0.25, "N43": -1.09, "C44": 0.29, "O48": -1.1}, "work_function_eV": {"the_layer_alone": 5.01, "with_it": 3.85}, "wavenumbers_cm-1": "1342i 74 80 90 93 97 108 125 136 142 157 168 180 191 198 201 212 214 228 234 240 244 254 258 266 268 278 287 295 299 310 316 324 339 346 355 369 375 397 414 419 438 442 489 490 493 500 516 517 538 557 597 613 766 772 886 887 889 891 893 919 921 924 927 932 996 998 1000 1003 1007 1026 1046 1050 1073 1104 1111 1124 1134 1138 1146 1170 1174 1176 1187 1191 1196 1330 1334 1335 1341 1346 1362 1368 1371 1384 1390 1405 1413 1415 1418 1420 1422 1425 1428 1429 1430 1435 1443 1448 1450 1453 1459 1464 1478 1653 2587 2772 2783 2795 2837 2858 2877 2884 2887 2900 2910 2914 2938 2958 2962 2982 2982 2986 2995 3023 3025 3030 3036 3059 3060 3066 3075 3086 3154", "to_the_nearest_spectators_Å": ["H13–O(l) 2.36", "H5–O(l) 2.44", "H13–O(l) 2.48"], "structure_Å": "Mo1 0.00 0.00 2.05; C2 -2.78 3.16 3.40; H3 -3.28 3.49 4.32; H4 -3.48 3.35 2.57; H5 -1.90 3.80 3.25; C6 -2.48 1.65 3.49; C7 -1.60 1.33 4.71; H8 -1.43 0.24 4.78; H9 -2.10 1.65 5.63; H10 -0.62 1.84 4.66; C11 -3.86 1.00 3.74; H12 -3.79 -0.05 4.04; H13 -4.51 1.08 2.86; H14 -4.35 1.55 4.56; N15 -1.79 1.16 2.25; C16 3.57 -0.84 3.81; H17 3.40 0.23 3.94; H18 4.32 -1.00 3.02; H19 3.99 -1.23 4.75; C20 2.27 -1.60 3.50; C21 2.63 -3.09 3.47; H22 1.77 -3.76 3.36; H23 3.16 -3.36 4.40; H24 3.33 -3.28 2.63; C25 1.28 -1.28 4.64; H26 1.71 -1.56 5.61; H27 0.32 -1.80 4.53; H28 1.09 -0.19 4.68; N29 1.66 -1.14 2.22; C30 0.68 3.00 2.77; H31 1.04 3.01 3.82; H32 -0.41 2.99 2.76; H33 1.03 3.96 2.31; N34 1.22 1.85 2.05; C35 2.67 2.02 2.03; H36 3.10 1.87 3.05; H37 2.90 3.12 1.92; H38 3.82 1.07 1.76; C39 -0.61 -3.15 2.46; H40 0.42 -3.23 2.05; H41 -1.26 -3.98 2.10; H42 -0.52 -3.32 3.55; N43 -1.19 -1.85 2.14; C44 -2.51 -1.84 2.77; H45 -2.42 -1.85 3.88; H46 -3.08 -0.96 2.47; H47 -3.09 -2.75 2.50; O48 4.78 0.50 1.29; Mo(s) -1.88 1.23 0.30; Mo(s) -1.04 -1.35 -0.02; Mo(s) 0.83 1.36 -0.06; Mo(s) 1.71 -1.25 0.23; Mo(s) 3.49 1.39 -0.13; Mo(s) 6.19 1.41 0.00; Mo(s) 4.39 -1.16 -0.03; O(l) -5.00 -0.45 1.12; O(l) -1.38 4.81 1.09; O(l) -5.95 2.15 1.15"}}, "notes": ["Some of the clean face's values are from a cell of another width."], "run_times": ["a search for a fragment's layers with the learned potential PET-MAD (137 atoms): 3,365 s on 16 vCPUs (AMD EPYC).", "anneals by molecular dynamics, and relaxations with a learned potential, and not DFT (108 atoms): 168 s on one shared H100.", "relaxations with a learned potential, and not DFT (108 atoms): 2 s on one shared H100.", "rev-vdW-DF2 relaxation of a slab in our DFT code, 4 runs (108 atoms): 84 to 111 s each on 16 vCPUs (AMD EPYC).", "rev-vdW-DF2 single point on a slab in our DFT code, with a search for lower electronic states, 3 runs (108 atoms): 52 to 416 s each on 16 vCPUs (AMD EPYC).", "a search for a fragment's poses with the learned potential PET-MAD (147 atoms): 1,526 s on 16 vCPUs (AMD EPYC).", "a search for a step's saddles with the learned potential PET-MAD, 3 runs (148 to 156 atoms): 1,235 to 4,258 s each on 16 vCPUs (AMD EPYC, Intel Xeon).", "a search for a fragment's poses among spectators with the learned potential PET-MAD (155 atoms): 2,257 s on 16 vCPUs (AMD EPYC).", "rev-vdW-DF2 search for a saddle and its ends in our DFT code, with the learned potential PET-MAD choosing the steps, 2 runs (156 atoms): 2,709 to 2,972 s each on 16 vCPUs (AMD EPYC, Intel Xeon).", "r²SCAN+rVV10 single point on a slab in our DFT code, with a search for lower electronic states, 2 runs (108 to 156 atoms): 346 to 439 s each on 16 vCPUs (AMD EPYC).", "optB88-vdW single point on a slab in our DFT code, with a search for lower electronic states, 2 runs (108 to 156 atoms): 77 to 224 s each on 16 vCPUs (AMD EPYC).", "RPBE single point on a slab in our DFT code, with a search for lower electronic states, 2 runs (108 to 156 atoms): 122 to 171 s each on 16 vCPUs (AMD EPYC).", "a run of our DFT code that needed more memory (156 atoms): 400 s on 16 vCPUs (AMD EPYC).", "rev-vdW-DF2 single point on a slab in our DFT code, with a search for lower electronic states (156 atoms): 435 s on 32 vCPUs (AMD EPYC).", "rev-vdW-DF2 force constants of an adsorbate by finite differences in our DFT code, 8 runs (156 atoms): 1,733 to 2,377 s each on 16 vCPUs (AMD EPYC)."]}